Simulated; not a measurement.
{"material": "amorphous Si₅₅La₂₅Ti₂₀ oxide", "nominal_atomic_percent": {"La": 8.7, "O": 65.22, "Si": 19.13, "Ti": 6.96}, "how_its_cells_were_made": "The learned potential PET-MAD-S 1.6 cooled 6 melts of about 100 atoms (starting temperature 3600 to 4200 K) at 79 to 93 K/ps, with its pressure corrected to DFT's, to 45% of their starting temperature, and then to 300 K in a few ps. VASP, in r²SCAN+rVV10 without spin, then relaxed each glass's atoms and volume at 0 K. Springs kept the hot anions from pairing. So fast a quench leaves more disorder than a real glass has, and the composition may really crystallise or unmix.", "cell": "Number 2 of 6. One cell's values scatter about the glass's.", "atoms_in_the_cell": {"La": 10, "O": 67, "Si": 19, "Ti": 7}, "structure": {"method": "A learned potential's quench, last relaxed in r²SCAN+rVV10 by our DFT code.", "cubic_cell_side_angstrom": 11.318, "positions_angstrom": {"La": [[10.14, 9.81, 7.84], [0.83, 0.72, 10.36], [6.62, 7.13, 7.05], [6.15, 2.78, 8.72], [7.8, 4.31, 1.19], [7.88, 2.21, 4.86], [0.97, 1.71, 5.86], [6.59, 7.14, 3.32], [1.18, 8.03, 4.29], [4.49, 10.4, 4.34]], "O": [[5.74, 5.01, 2.26], [10.15, 5.4, 0.48], [4.2, 6.6, 9.32], [8.24, 9.51, 2.8], [10.13, 8.36, 4.63], [2.49, 9.71, 2.58], [0.4, 1.57, 3.33], [8.76, 10.26, 5.62], [0.82, 4.69, 10.35], [9.98, 5.16, 7.09], [0.02, 6.26, 2.65], [0.01, 10.23, 3.37], [6.6, 2.78, 3.04], [3.04, 8.66, 8.2], [3.57, 10.75, 6.8], [10.57, 3.37, 5.31], [2.11, 0.35, 8.67], [7.24, 0.71, 9.45], [8.97, 7.81, 7.2], [5.93, 10.9, 2.66], [6.6, 8.88, 1.07], [6.18, 3.4, 6.19], [10.76, 6.91, 9.68], [3.97, 8.95, 0.49], [1.8, 3.71, 2.0], [6.49, 0.27, 5.48], [2.25, 5.77, 4.04], [5.48, 6.81, 0.2], [3.94, 4.74, 6.73], [4.56, 8.26, 3.0], [2.41, 7.21, 1.81], [3.28, 5.14, 11.22], [0.97, 9.57, 6.68], [8.53, 9.63, 9.62], [2.45, 2.68, 11.03], [1.3, 4.21, 6.58], [3.08, 8.65, 5.5], [9.58, 4.54, 9.56], [0.12, 9.58, 9.97], [10.18, 0.79, 6.82], [9.16, 0.62, 3.55], [5.74, 8.97, 9.88], [4.23, 2.75, 1.81], [6.43, 8.9, 5.17], [7.47, 5.14, 8.04], [0.16, 2.47, 8.4], [2.05, 6.25, 7.94], [10.92, 7.91, 0.72], [6.94, 9.79, 7.45], [7.77, 11.23, 0.76], [9.85, 0.77, 9.38], [9.24, 3.22, 2.67], [8.78, 2.83, 7.81], [8.68, 6.64, 2.06], [1.82, 7.57, 10.29], [10.23, 1.23, 0.66], [5.61, 5.93, 5.28], [4.41, 3.76, 4.25], [5.7, 4.48, 10.32], [2.17, 0.99, 1.44], [2.84, 3.94, 8.85], [7.92, 2.65, 10.94], [11.29, 6.14, 5.37], [4.71, 1.09, 8.61], [3.0, 1.99, 6.76], [2.42, 0.34, 4.39], [8.08, 6.38, 5.11]], "Si": [[5.21, 3.58, 2.85], [10.21, 6.66, 1.56], [3.38, 8.49, 1.94], [2.69, 2.54, 1.37], [3.39, 0.8, 7.77], [2.58, 9.43, 6.84], [10.08, 1.78, 8.1], [0.26, 8.09, 10.53], [2.32, 4.15, 10.35], [2.75, 7.3, 8.98], [7.11, 10.25, 1.84], [11.15, 4.67, 6.0], [8.9, 4.47, 8.1], [2.54, 4.76, 7.47], [5.06, 4.43, 5.59], [10.7, 5.4, 10.28], [5.44, 8.44, 0.03], [4.72, 5.69, 10.61], [7.15, 10.19, 5.88]], "Ti": [[1.48, 0.04, 2.96], [1.77, 5.55, 2.46], [6.98, 10.22, 9.23], [9.58, 6.99, 5.73], [9.55, 10.07, 3.92], [8.55, 1.02, 10.85], [10.14, 1.73, 2.44]]}}, "density": {"method": "The volume that VASP's r²SCAN+rVV10 gave after the learned potential's quench.", "known_error": "It was 4% from the measured density (root mean square) in 45 oxide glasses and dense films.", "g_per_cm3": 3.81}, "thermal_conductivity": {"method": "Calculated by the harmonic theory of Allen and Feldman, in r²SCAN+rVV10 without spin, by our plane-wave PAW DFT code. That relaxed the cell's atoms again at its volume, to 0.003 eV/Å, and found its force constants by perturbation theory, at 500 eV and Γ. They were interpolated to 4×4×4 wavevectors, with the long-ranged forces of the Born charges. A mode's diffusivity sums its couplings to the others by the heat flux, and we gave that sum's delta function a Gaussian's standard deviation of 1.2 meV, which is four spacings of the lower half of the modes. The modes have Bose–Einstein statistics, and the structure is frozen at every temperature. Anharmonicity, the long free paths of sound waves, any electrons' heat and a film's interfaces are left out.", "known_error": "It usually reads low, and it failed its check on films. For about 55 bulk oxide glasses at room temperature, it gave a median 0.8 of the measured value, and 0.65 to 1.1 for eight in ten. About a quarter of those were measured as diffusivities, which we multiplied by our own heat capacities. For 19 oxide and nitride films the median was 0.8 too, but that range was 0.5 to 1.6, and it predicted the changes between one laboratory's films no better than assuming none. In–Zn and In–Ga–Zn oxides read 0.45 to 0.75, and no oxide of Hf or Zr could be checked. Other temperatures are nearly unchecked, and the cold values can be much lower still, as Si₃N₄'s was at 100 K.", "at_300_k_w_per_m_k": 0.663, "along_x_y_and_z_at_300_k_w_per_m_k": [0.69, 0.664, 0.635], "by_temperature_w_per_m_k": {"100 K": 0.363, "150 K": 0.481, "200 K": 0.562, "250 K": 0.62, "300 K": 0.663, "400 K": 0.722, "500 K": 0.759, "600 K": 0.782}}, "dielectric_response": {"method": "Perturbation theory in r²SCAN+rVV10 by our DFT code, on a shifted 2×2×2 mesh, with the ions' part from the harmonic modes at Γ. One soft mode can dominate that part in a cell.", "known_error": "These weren't themselves checked against measurements. In 356 oxide cells both constants were a median 2% above those of a method in VASP, whose static constant erred by about 25% against measured oxides. That one was 1.6 to 1.8 times too high for five of nine films with much La or Zr, and only 0.4 to 0.6 of the four highest measured constants, those of Nb₂O₅, SrTa₂O₆, LaLuO₃ and a bismuth borate.", "electronic_dielectric_constant": 3.15, "static_dielectric_constant": 10.7, "mean_born_charges_e": {"La": 4.02, "O": -1.98, "Si": 3.39, "Ti": 3.98}}, "run_times": ["r²SCAN+rVV10 relaxation, perturbation theory with a field and Allen–Feldman sums in our DFT code (103 atoms): 583 s on 16 vCPUs (AMD EPYC)."]}